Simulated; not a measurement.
{"formula": "Ba2In7Ge", "space_group": "P-4m2", "property": "orbital make-up of the electronic states", "method": {"name": "r²SCAN, with Löwdin's projections of the states", "program": "our DFT code", "known_error": "In our tests on 61 crystals, our DFT code and VASP agreed within 0.05 eV on a centre and 1 point on a share nine times in ten, but another choice of orbitals often changes a share by 10 to 60% of itself, and typically moves a centre by 0.1 eV, or by 0.3 for an early metal's d and 0.7 for a metal's p."}, "notes": ["Our DFT code projects the states on free atoms' orbitals, made orthogonal by Löwdin's method, and our own script averages over energy, so counts and shares are approximate.", "A shell's centre is the mean energy of the middle 80% of its filled states, over all its element's atoms, and its marks are the means around their 10% and 90% points. Its count includes its share of the bonds, so a formally empty shell has one too.", "Energies are from the Fermi level, and states are counted down to −17 eV. A shell may have gaps between its marks, so its centre is a mean and needn't be a level. Weight in a distant band can pull a mark far out, and the centre too.", "Densities of states are of both spins, and are converged to about 5%, except beside narrow peaks and in dips. Those at the Fermi level are averaged over about 0.1 eV, so beside a steep edge they take in its tail.", "The rest of the states lies in shells that aren't named, such as most elements' outer s, or in no orbital, as between the atoms. Most metals' empty p shells aren't projected on, so their neighbours' counts and shares take in part of that weight.", "The empty d shell of Ba is projected on for the shares, and not for the counts.", "The d shell of Ba is wide enough to take in part of the neighbours' states, so its weight at the Fermi level can be too high.", "These states are calculated without spin–orbit coupling, which would split Ba 5p and In 5p."], "structure": {"cell": {"a": 5.034, "c": 11.715}, "sites": [["Ba", "2g", 0, 0.5, 0.2597], ["In", "1a", 0, 0, 0], ["In", "1b", 0.5, 0.5, 0], ["In", "1c", 0.5, 0.5, 0.5], ["In", "2g", 0, 0.5, 0.6219], ["In", "2g", 0, 0.5, 0.8647], ["Ge", "1d", 0, 0, 0.5]], "relaxed_in": "r²SCAN", "starting_structure": "a calculated one from the Alexandria database"}, "values": {"filled_shells": {"Ba 5p": {"electrons_per_atom": 6.0, "centre_eV": -14.4, "lower_mark_eV": -14.5, "upper_mark_eV": -14.2}, "In 5s": {"electrons_per_atom": 1.1, "centre_eV": -5.79, "lower_mark_eV": -8.7, "upper_mark_eV": -2.3}, "In 5p": {"electrons_per_atom": 2.2, "centre_eV": -2.99, "lower_mark_eV": -7.9, "upper_mark_eV": -0.7}, "Ge 4s": {"electrons_per_atom": 1.6, "centre_eV": -7.95, "lower_mark_eV": -9.9, "upper_mark_eV": -2.6}, "Ge 4p": {"electrons_per_atom": 2.8, "centre_eV": -2.71, "lower_mark_eV": -6.7, "upper_mark_eV": -0.7}}, "states_at_the_fermi_level_per_eV_per_atom": 0.26, "mean_states_per_eV_per_atom_in_ranges_from_the_fermi_level": {"−1.5 to 0 eV": 0.41, "−0.3 to 0 eV": 0.31, "0 to 0.3 eV": 0.26, "0 to 1.5 eV": 0.45}, "shares_at_the_fermi_level_percent": {"In 5p": 54, "Ba 5d": 14, "Ge 4p": 13, "In 5s": 10, "Ge 4s": 4, "the rest": 4}, "states_at_the_fermi_level_per_eV_per_atom_of_its_element": {"Ba 5d": 0.19, "In 5s": 0.039, "In 5p": 0.2, "Ge 4s": 0.1, "Ge 4p": 0.35}}, "ground_state": {"method": "r²SCAN", "program": "our DFT code", "energy_above_hull_meV_per_atom": 24, "magnetic_order": "none"}, "notes_on_the_results": {"notes": ["Within 1.5 eV of the Fermi level the density of states, per eV and atom and averaged over about 0.1 eV, is highest (0.70) at +1.10 eV. Within 1.5 eV of the Fermi level it is lowest (0.22) at +0.05 eV."]}, "run_times": {"this_property": ["Our DFT code, r²SCAN single point with density of states, 2 runs (10 atoms, 147 k-points, 1,014-point k-mesh for the density of states): 34 to 43 s each on 16 vCPUs (AMD EPYC).", "Of these, the runs added for the analysis of the shells (methods run: r²SCAN) used 9.1 vCPU-minutes.", "Of these, the runs added for the analysis of the Fermi level (methods run: r²SCAN) used 11 vCPU-minutes.", "A calculation may also rest on runs that weren't added for it."]}}